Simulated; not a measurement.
{"formula": "RbCl", "space_group": "Pm-3m", "property": "effective masses", "method": {"name": "r²SCAN+rVV10 without spin–orbit coupling or phonons, as the bare bands' conductivity masses, averaged over each edge's carriers at 300 K", "program": "The DFT code and BoltzTraP2 26.3.1", "known_error": "In our tests against HSE06 with spin–orbit coupling, r²SCAN's mean masses were 8% off for the electrons of 12 semiconductors and 13% off for the holes of nine, which were mostly too light."}, "notes": ["The distance to the next band is the least at one k-point, among the states within 0.1 eV of the edge.", "The remaining notes are on the crystal's structure and ground state.", "The gap of a halide in r²SCAN+rVV10 is typically 25 to 35% too narrow, by our tests."], "values": {"electron_mass_mₑ": 0.38, "electron_density_of_states_mass_mₑ": 0.37, "effective_density_of_conduction_states_at_300_K_per_cm3": 5.7e+18, "conduction_bottom_at": "Γ", "distance_to_the_next_conduction_band_eV": 0.77, "hole_mass_mₑ": 1.8, "hole_density_of_states_mass_mₑ": 5.8, "effective_density_of_valence_states_at_300_K_per_cm3": 3.5e+20, "valence_top_at": "M", "distance_to_the_next_valence_band_eV": 0.0}, "measured": ["Measured on RbCl (Fm-3m): electron mass 1 m_e (polaron mass, low magnetic field, approximate, cyclotron resonance).", "Measured on RbCl (Fm-3m): electron mass 1.038 m_e (polaron mass, cyclotron resonance).", "Measured on RbCl (phase not stated): electron mass 1.03 m_e (polaron mass, at 5 K or lower, cyclotron resonance)."], "structure": {"cell": {"a": 3.886}, "sites": [["Rb", "1a", 0, 0, 0], ["Cl", "1b", 0.5, 0.5, 0.5]], "relaxed_in": "r²SCAN+rVV10", "starting_structure": "a calculated one from the Materials Project"}, "ground_state": {"method": "r²SCAN+rVV10", "program": "dft", "energy_above_hull_meV_per_atom": 0, "magnetic_order": "none"}, "run_times": {"this_property": ["r²SCAN+rVV10 single point with band energies, 6 runs (2 atoms, 256 k-points): from 4 s (bands at 44 k-points) to 8 s (bands at 320 k-points) on 4 vCPUs, summing to 33 s.", "BoltzTraP2, band interpolation and Boltzmann transport (2 atoms, 4 bands, 464 irreducible k-points): 34 s on 4 vCPUs (AMD EPYC).", "Together these used 4.5 vCPU-minutes."]}}